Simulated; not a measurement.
{"formula": "BaS3", "space_group": "P-42_1m", "property": "point defect", "of": {"defect": "N on S's site", "site": ["S", "4e", 0.1797, 0.6797, 0.4775]}, "method": {"name": "r²SCAN+rVV10 supercell at one k-point, searched from several starting structures in PBEsol, corrected for its size, and set against HSE06's band edges", "program": "VASP 6.6.1, with our DFT code for the band edges and the permittivity, and pydefect 0.10.1 for the correction", "known_error": "Twenty-four acceptors' levels were 0.26 eV from measured ones on average, and mostly too deep; formation energies were 0.5 eV off for Schottky and Frenkel pairs, nearly all in halides, and a like calculation of neutral oxygen vacancies was 0.8 eV off."}, "notes": ["N₂ is taken as no richer than at 1000 K and 1 bar, and all else is at 0 K.", "The remaining notes are on the crystal's structure and ground state.", "The gap in r²SCAN+rVV10 is typically 20 to 30% too narrow, by our tests."], "caution": "Some of these results are doubtful; see the notes after them.", "structure": {"cell": {"a": 6.874, "c": 4.16}, "sites": [["Ba", "2a", 0, 0, 0], ["S", "2c", 0, 0.5, 0.2069], ["S", "4e", 0.1797, 0.6797, 0.4775]], "relaxed_in": "r²SCAN+rVV10", "starting_structure": "a calculated one from the Materials Project"}, "values": {"host_band_gap_eV": 2.47, "stable_charges": [1, 0, -1], "transition_levels": [{"charges": "+1/0", "above_valence_band_eV": 0.49, "below_conduction_band_eV": 1.98}, {"charges": "0/-1", "above_valence_band_eV": 1.74, "below_conduction_band_eV": 0.74}], "formation_energy_with_fermi_level_at_valence_band_top_eV": {"+1": 2.4, "0": 2.9, "-1": 4.63}, "formation_energy_with_fermi_level_in_mid_gap_eV": 2.9, "growth_for_these_energies": {"favours_the_defect": "most", "chemical_potentials_from_elements_at_0_K_eV": {"N": -1.03, "S": -0.19}, "in_equilibrium_with": ["N₂ gas at 1000 K and 1 bar", "solid BaS from the Materials Project"]}, "unpaired_electrons": {"+1": 0, "0": 1, "-1": 0}, "capture_of_a_carrier": {"charge_before": -1, "captures": "hole", "zero_phonon_line_eV": 1.74, "relaxation_energy_eV": 0.51, "mean_phonon_energy_meV": 43, "huang_rhys_factor": 11.9, "classical_barrier_to_nonradiative_capture_eV": 0.72, "emission_peak_if_radiative_eV": 1.22, "emission_width_at_300_K_eV": 0.42}}, "ground_state": {"method": "r²SCAN+rVV10", "program": "our DFT code", "energy_above_hull_meV_per_atom": 0, "magnetic_order": "none"}, "notes_on_the_results": {"notes": ["Charges from +1 to −1 were calculated, in a supercell of 48 atoms whose images lie 9.7 Å apart. There, at one mean-value k-point, away from Γ, VASP relaxed ten defect structures with PBEsol, and then, with r²SCAN+rVV10, the best at each charge that the defect held. A relaxation stops, often at its first step in the second functional, once it is predicted to gain under 4 meV more in the first or 8 meV in the second, and that gain is counted. One that runs out of steps may have up to 50 meV left. The size correction (after Kumagai and Oba) uses a static permittivity of 10.1 to 11.8 by axis. Of two sites it is on the one that is lowest at a charge of −1, by 0.09 eV in PBEsol. Its other charges were started only there, and on another site its levels may differ.", "Aligned by the mean electrostatic potential, HSE06's valence-band top lies 0.44 eV below r²SCAN+rVV10's, and its conduction-band bottom 0.30 eV above r²SCAN+rVV10's, whose gap is 1.73 eV with the supercell's settings. Unless it is said below, a deep level stays put while those edges move, so its depth changes by that edge's shift.", "At a charge of −1, it has 1 S at 1.60 Å, where S had 1 S at 2.08 Å. At a charge of 0, with one unpaired electron and 87% of the atoms' spin on one N and one S, it has 1 S at 1.55 Å, where S had 1 S at 2.08 Å. At a charge of +1, it has 1 S at 1.50 Å, where S had 1 S at 2.08 Å, and lies 0.7 Å off the site.", "At a charge of −1 the defect can capture a hole from the valence-band top, which frees 1.74 eV. The atoms then move, by 3.9 amu^½ Å in mass-weighted distance, and give 0.51 eV to phonons, so the emission peaks at 1.22 eV. Of that relaxation, 0.16 eV is the correction for the cell's size, mostly for the ions' polarisation beyond it. The motion and its forces are only those within the cell. By the forces that set off that motion, the phonons' mean energy is 43 meV, and so the Huang–Rhys factor is 12. That makes the band 0.35 eV wide at half its height in the cold, and 0.42 eV at 300 K. The two states' parabolas cross 0.72 eV up, which is the classical barrier to capture without light. Any error in HSE06's gap passes into these energies. Stiff modes rule the phonons' mean energy, so the Huang–Rhys factor is a lower bound. In our tests in GaN, this method's emission peaks were 0.15 to 0.9 eV too low.", "Only the nearest neighbours are listed, so longer bonds may be left out. HSE06 often makes so wide a gap too narrow, by a few tenths of an eV or, in the widest, by over 2 eV, so levels may lie further from one edge or both than is given, and one just inside the true gap may be missed. The edges' error also passes into the formation energies of charged states, and of those with a shallow or localised carrier.", "The remaining notes are on the crystal's structure and ground state.", "Learned potentials relaxed some other structures of this formula and put them higher, and DFT didn't calculate them, so one may still be lower."]}, "run_times": {"this_property": ["Our DFT code, r²SCAN single point, 2 runs (8 atoms): 5 s (48 k-points) and 9 s (192 k-points) on 4 vCPUs (AMD EPYC).", "Our DFT code, r²SCAN single point with band energies, 4 runs (8 atoms): from 6 s (48 k-points, bands at 5 k-points) to 11 s (48 k-points, bands at 54 k-points) on 4 vCPUs (AMD EPYC), summing to 32 s.", "Our DFT code, HSE06 single point with band energies (8 atoms, 54 k-points, bands at 1 k-point): 25 s on 16 vCPUs (AMD EPYC).", "Our DFT code, r²SCAN DFPT Γ-point phonons, permittivity and Born charges with their ground state (8 atoms, 72 k-points, further k-points of its own for the field's response): 16 s on 16 vCPUs (AMD EPYC).", "pydefect, finite-size charge corrections, 10 runs: 2 to 3 s each on 4 vCPUs (AMD EPYC), summing to 23 s.", "Its runs, timed or not, include those on the perfect crystal, and any on an element, but not those behind its hull of competing phases."]}}